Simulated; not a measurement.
{"material": "amorphous Sr₀.₆La₀.₄O₁.₂ on InGaAs₂", "family": "amorphous insulators on silicon, germanium and other cubic channels", "design": {"channel": "InGaAs2", "host": "Sr", "guest": "La", "share": 0.4, "nitrogen": 0}, "what": "one cell of amorphous Sr₀.₆La₀.₄O₁.₂", "formula": "La18Sr27O54", "method": "Quenched from the melt with the learned potential PET-MAD, which also gave the vibrations, and relaxed with its cell in r²SCAN (our DFT code). The gap with vibrations is from one snapshot, so its difference from the gap at rest is noisy. A gap is at Γ. It passes over one filled level for every 20 anions, and up to as many empty ones that are spread over fewer than ten atoms. The optical permittivity is from r²SCAN in VASP.", "check_against_measurements": {"summary": "This method failed its check, against internal photoemission from one group on 12 channels and photoemission from seven groups on silicon. Between channels, a change in the insulator's conduction edge over the channel's valence edge was 0.68 eV off (root mean square), where 0.5 was allowed and predicting no change gives 0.70. A change of insulator was 0.69 eV off for electrons, against 0.64, and 0.87 for holes, against 0.92. Without silica, both were about twice as far off as predicting no change. Against internal photoemission, the conduction edges of insulators other than silica lay 0.5 eV too low on silicon, on average, and 0.5 eV too high on germanium. Barriers for holes were 0.7 eV too high on average, and Al₂O₃'s and HfO₂'s on silicon 0.9 to 2.3 eV too high. Nine of the alloy channels weren't compared, SiGe among them. The channel's gap, which the barrier for electrons subtracts, is unchecked, as are the density, the permittivity and the bonds.", "properties": {}}, "caveats": ["By our own rule, a cell is partly crystallised if its cations' strongest Bragg peak is over half a perfect crystal's. Glassy ones have 0.15 to 0.4 of it, and some lie between.", "The hybrid's gaps of these glasses can miss those of real films by about 2 eV either way. Silica's is 9.9 eV against a measured 8.9 (Afanas'ev and Stesmans, 2000)."], "quench_ps": 13.8, "partly_crystallised": false, "density_g_cm3": 4.76, "optical_permittivity_zz": 3.466, "gap_ev": {"r2scan": 2.845, "hse06": 3.758, "dielectric_dependent_pbe0": 4.8, "dielectric_dependent_pbe0_with_vibrations": 4.545}, "cations": {"La": {"anions_around": 5.667, "median_bond_angstrom": 2.419}, "Sr": {"anions_around": 5.185, "median_bond_angstrom": 2.511}}, "largest_force_left_ev_angstrom": 0.051, "structure_from_learned_potential": {"lattice_angstrom": [[12.561, 0.0, 0.0], [0.0, 12.561, 0.0], [0.0, 0.0, 12.561]], "sites_fractional": [["O", 0.2619, 0.4704, 0.3204], ["La", 0.7373, 0.7465, 0.6639], ["La", 0.2197, 0.6426, 0.6749], ["O", 0.2066, 0.167, 0.8309], ["O", 0.9097, 0.5472, 0.934], ["Sr", 0.2391, 0.3689, 0.772], ["O", 0.1163, 0.8138, 0.5887], ["La", 0.7278, 0.5478, 0.8708], ["Sr", 0.3377, 0.1659, 0.973], ["O", 0.3266, 0.7536, 0.8168], ["Sr", 0.7006, 0.4798, 0.1552], ["O", 0.9683, 0.9807, 0.8516], ["Sr", 0.0025, 0.8184, 0.7488], ["O", 0.058, 0.3053, 0.3472], ["O", 0.3798, 0.9677, 0.6276], ["La", 0.9669, 0.7712, 0.4804], ["O", 0.8904, 0.8497, 0.1836], ["O", 0.1163, 0.4904, 0.6439], ["Sr", 0.4922, 0.652, 0.1373], ["O", 0.6048, 0.5567, 0.4899], ["Sr", 0.2988, 0.8277, 0.9997], ["La", 0.9391, 0.3894, 0.0075], ["O", 0.2591, 0.8564, 0.3208], ["O", 0.7937, 0.6948, 0.4318], ["Sr", 0.568, 0.0041, 0.612], ["O", 0.598, 0.8235, 0.5524], ["O", 0.8308, 0.1791, 0.8401], ["O", 0.7228, 0.9629, 0.9924], ["Sr", 0.8301, 0.0138, 0.2523], ["Sr", 0.7502, 0.1736, 0.0163], ["La", 0.2891, 0.0301, 0.2447], ["Sr", 0.7783, 0.997, 0.8082], ["O", 0.3628, 0.3664, 0.9421], ["O", 0.3561, 0.004, 0.0785], ["O", 0.7477, 0.3775, 0.9971], ["O", 0.2983, 0.2192, 0.1804], ["O", 0.0236, 0.3519, 0.8423], ["La", 0.4491, 0.799, 0.6926], ["O", 0.7055, 0.3828, 0.3526], ["O", 0.544, 0.1856, 0.0144], ["O", 0.4979, 0.814, 0.0397], ["Sr", 0.0606, 0.3298, 0.5574], ["La", 0.8699, 0.3065, 0.2958], ["O", 0.8495, 0.1523, 0.3924], ["Sr", 0.4118, 0.5951, 0.8923], ["Sr", 0.2893, 0.2856, 0.4091], ["La", 0.0198, 0.1543, 0.8159], ["O", 0.9042, 0.2214, 0.135], ["Sr", 0.8535, 0.677, 0.244], ["Sr", 0.0789, 0.8467, 0.2236], ["O", 0.3082, 0.6197, 0.053], ["La", 0.5446, 0.3626, 0.9583], ["O", 0.6023, 0.9075, 0.7705], ["O", 0.8811, 0.3849, 0.5884], ["Sr", 0.1156, 0.6197, 0.9899], ["Sr", 0.5336, 0.513, 0.6652], ["O", 0.6668, 0.6499, 0.2321], ["O", 0.053, 0.6701, 0.3311], ["O", 0.4591, 0.6357, 0.3259], ["O", 0.7995, 0.7576, 0.8471], ["Sr", 0.3085, 0.4337, 0.1204], ["La", 0.6052, 0.7219, 0.3964], ["O", 0.5743, 0.6749, 0.7753], ["Sr", 0.2433, 0.1143, 0.6474], ["O", 0.0875, 0.6513, 0.8042], ["La", 0.7885, 0.5179, 0.5076], ["O", 0.6129, 0.3975, 0.7952], ["Sr", 0.653, 0.1989, 0.4156], ["La", 0.8732, 0.0543, 0.5548], ["Sr", 0.1057, 0.2258, 0.1565], ["La", 0.9681, 0.5234, 0.7401], ["La", 0.5182, 0.4583, 0.3539], ["La", 0.6311, 0.8034, 0.9209], ["O", 0.8979, 0.4766, 0.2131], ["O", 0.5119, 0.4179, 0.1682], ["O", 0.7445, 0.5458, 0.6841], ["Sr", 0.2833, 0.6639, 0.3669], ["La", 0.2579, 0.8969, 0.503], ["O", 0.0311, 0.1361, 0.6201], ["O", 0.6421, 0.0971, 0.2431], ["Sr", 0.755, 0.2936, 0.7111], ["O", 0.1119, 0.0478, 0.2238], ["O", 0.917, 0.6662, 0.6218], ["O", 0.2474, 0.287, 0.5941], ["O", 0.5932, 0.567, 0.9893], ["La", 0.0836, 0.4908, 0.2792], ["Sr", 0.9174, 0.8578, 0.9972], ["O", 0.9517, 0.9477, 0.4171], ["O", 0.1013, 0.7967, 0.0431], ["O", 0.4791, 0.2835, 0.3896], ["Sr", 0.5542, 0.9952, 0.0918], ["O", 0.3388, 0.7334, 0.5457], ["O", 0.8485, 0.8952, 0.6384], ["Sr", 0.0626, 0.1039, 0.3985], ["Sr", 0.4961, 0.2268, 0.2019], ["O", 0.3516, 0.527, 0.728], ["O", 0.1078, 0.429, 0.106], ["O", 0.2479, 0.0805, 0.4326], ["O", 0.7058, 0.1343, 0.5976]]}, "structure_after_r2scan": {"lattice_angstrom": [[12.598, 0.008, -0.298], [0.008, 12.515, 0.001], [-0.298, 0.001, 12.685]], "sites_fractional": [["O", 0.2543, 0.4723, 0.3266], ["La", 0.7363, 0.7621, 0.6642], ["La", 0.2143, 0.6468, 0.6829], ["O", 0.2085, 0.1692, 0.8263], ["O", 0.8965, 0.5486, 0.9326], ["Sr", 0.2378, 0.3699, 0.7765], ["O", 0.1139, 0.8134, 0.6005], ["La", 0.718, 0.5305, 0.8612], ["Sr", 0.3288, 0.1651, 0.9811], ["O", 0.3331, 0.7565, 0.8128], ["Sr", 0.6974, 0.4797, 0.1457], ["O", 0.9783, 0.9887, 0.8583], ["Sr", 0.0015, 0.8221, 0.7602], ["O", 0.0766, 0.2886, 0.3386], ["O", 0.3805, 0.9649, 0.6275], ["La", 0.9651, 0.7735, 0.4886], ["O", 0.8893, 0.8472, 0.1853], ["O", 0.1129, 0.4875, 0.6591], ["Sr", 0.4938, 0.6541, 0.1354], ["O", 0.6159, 0.5528, 0.4953], ["Sr", 0.2962, 0.8293, 0.9944], ["La", 0.9357, 0.3956, 0.022], ["O", 0.2613, 0.8555, 0.3285], ["O", 0.7941, 0.6996, 0.4343], ["Sr", 0.5657, 0.0061, 0.6083], ["O", 0.597, 0.83, 0.5462], ["O", 0.8283, 0.1776, 0.8425], ["O", 0.7221, 0.9645, 0.9937], ["Sr", 0.8158, 0.9997, 0.2631], ["Sr", 0.7519, 0.1756, 0.0137], ["La", 0.2915, 0.0276, 0.25], ["Sr", 0.7858, 0.9939, 0.8119], ["O", 0.3524, 0.364, 0.9503], ["O", 0.3548, 0.9999, 0.084], ["O", 0.7355, 0.3757, 0.9852], ["O", 0.3003, 0.2178, 0.1818], ["O", 0.0304, 0.3556, 0.8618], ["La", 0.4522, 0.7977, 0.6921], ["O", 0.6947, 0.3659, 0.3234], ["O", 0.5393, 0.1863, 0.0168], ["O", 0.5006, 0.8106, 0.0238], ["Sr", 0.0682, 0.339, 0.548], ["La", 0.8721, 0.3146, 0.3006], ["O", 0.8462, 0.1527, 0.391], ["Sr", 0.4131, 0.6002, 0.8953], ["Sr", 0.2881, 0.2857, 0.4047], ["La", 0.021, 0.1642, 0.8171], ["O", 0.9035, 0.2319, 0.1317], ["Sr", 0.8532, 0.6741, 0.2487], ["Sr", 0.0799, 0.8449, 0.2304], ["O", 0.3097, 0.6235, 0.05], ["La", 0.531, 0.3626, 0.9606], ["O", 0.6101, 0.9013, 0.7648], ["O", 0.9362, 0.4404, 0.4338], ["Sr", 0.1161, 0.6193, 0.0037], ["Sr", 0.5097, 0.5076, 0.6527], ["O", 0.6654, 0.646, 0.2358], ["O", 0.0495, 0.6773, 0.3416], ["O", 0.4596, 0.6331, 0.3225], ["O", 0.8113, 0.7847, 0.845], ["Sr", 0.3012, 0.4368, 0.1276], ["La", 0.6079, 0.7184, 0.3974], ["O", 0.5923, 0.6612, 0.7578], ["Sr", 0.2441, 0.1185, 0.6465], ["O", 0.094, 0.6575, 0.8184], ["La", 0.8055, 0.5269, 0.5184], ["O", 0.5871, 0.3995, 0.7904], ["Sr", 0.652, 0.1928, 0.4096], ["La", 0.8748, 0.0616, 0.5552], ["Sr", 0.1042, 0.2274, 0.1594], ["La", 0.9747, 0.5215, 0.7633], ["La", 0.5298, 0.4562, 0.3478], ["La", 0.6431, 0.8005, 0.923], ["O", 0.8907, 0.48, 0.1944], ["O", 0.5055, 0.4211, 0.1599], ["O", 0.8006, 0.4539, 0.6898], ["Sr", 0.2878, 0.6615, 0.37], ["La", 0.253, 0.8943, 0.5069], ["O", 0.0253, 0.1555, 0.6229], ["O", 0.6254, 0.075, 0.2529], ["Sr", 0.7254, 0.2828, 0.725], ["O", 0.1163, 0.0443, 0.2236], ["O", 0.8991, 0.6611, 0.6333], ["O", 0.2496, 0.2915, 0.5904], ["O", 0.5972, 0.5729, 0.9857], ["La", 0.0722, 0.4894, 0.2965], ["Sr", 0.9255, 0.8687, 0.004], ["O", 0.9481, 0.9453, 0.4209], ["O", 0.1044, 0.7982, 0.0514], ["O", 0.4794, 0.2858, 0.3882], ["Sr", 0.5508, 0.993, 0.0858], ["O", 0.3362, 0.7276, 0.5526], ["O", 0.8524, 0.9018, 0.6387], ["Sr", 0.0604, 0.1011, 0.3915], ["Sr", 0.4965, 0.2266, 0.2021], ["O", 0.3476, 0.5282, 0.7343], ["O", 0.1038, 0.4359, 0.119], ["O", 0.2442, 0.0759, 0.4376], ["O", 0.7051, 0.136, 0.593]]}, "run_times": ["r²SCAN and HSE06 on the channel's crystal in our DFT code (8 atoms): 279 s on 16 vCPUs (AMD EPYC).", "melt, quench and vibrations of the glass with PET-MAD, 6 runs (99 atoms): 1,492 to 2,119 s each on 4 vCPUs (AMD EPYC).", "r²SCAN relaxation of the glass in our DFT code, 6 runs (99 atoms): 334 to 785 s each on 16 vCPUs (AMD EPYC, Intel Xeon).", "levels of the glass in our DFT code, once with HSE06 and twice with dielectric-dependent PBE0, 6 runs (99 atoms): 349 to 978 s each on 16 vCPUs (AMD EPYC, Intel Xeon).", "melt and quench of the insulator on the channel with PET-MAD, 10 runs (232 atoms): 476 to 1,099 s each on 16 vCPUs (AMD EPYC, Intel Xeon).", "r²SCAN relaxation of the stack in our DFT code, 10 runs (232 atoms): 401 to 931 s each on 16 vCPUs (AMD EPYC, Intel Xeon)."]}